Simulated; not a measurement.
{"formula": "SrPdAgZn", "space_group": "R3m", "property": "orbital make-up of the electronic states", "method": {"name": "r²SCAN, with Löwdin's projections of the states", "program": "our DFT code", "known_error": "In our tests on 61 crystals, our DFT code and VASP agreed within 0.05 eV on a centre and 1 point on a share nine times in ten, but another choice of orbitals often changes a share by 10 to 60% of itself, and typically moves a centre by 0.1 eV, or by 0.3 for an early metal's d and 0.7 for a metal's p."}, "notes": ["Our DFT code projects the states on free atoms' orbitals, made orthogonal by Löwdin's method, and our own script averages over energy, so counts and shares are approximate.", "A shell's centre is the mean energy of the middle 80% of its filled states, over all its element's atoms, and its marks are the means around their 10% and 90% points. Its count includes its share of the bonds, so a formally empty shell has one too.", "In our tests against measurement (in arXiv:1505.05245 and arXiv:2007.11150), r²SCAN put the d states of Zn and Cd 1.6 to 3.2 eV too high.", "Energies are from the Fermi level, and states are counted down to −12 eV, or −17 for Zn 3d. A shell may have gaps between its marks, so its centre is a mean and needn't be a level. Weight in a distant band can pull a mark far out, and the centre too.", "Densities of states are of both spins, and are converged to about 5%, except beside narrow peaks and in dips. Those at the Fermi level are averaged over about 0.1 eV, so beside a steep edge they take in its tail.", "The empty d shell of Sr is projected on for the shares, and not for the counts.", "The d shell of Sr is wide enough to take in part of the neighbours' states, so its weight at the Fermi level can be too high."], "caution": "Some of these results are doubtful; see the notes after them.", "structure": {"cell": {"a": 4.471, "c": 15.895}, "sites": [["Sr", "3a", 0, 0, 0], ["Pd", "3a", 0, 0, 0.1993], ["Ag", "3a", 0, 0, 0.8009], ["Zn", "3a", 0, 0, 0.5144]], "relaxed_in": "r²SCAN", "starting_structure": "a calculated one from the Alexandria database"}, "values": {"filled_shells": {"Pd 4d": {"electrons_per_atom": 9.7, "centre_eV": -2.8, "lower_mark_eV": -4.4, "upper_mark_eV": -2.1}, "Ag 4d": {"electrons_per_atom": 9.9, "centre_eV": -5.18, "lower_mark_eV": -5.9, "upper_mark_eV": -3.9}, "Zn 3d": {"electrons_per_atom": 10.0, "centre_eV": -7.37, "lower_mark_eV": -7.5, "upper_mark_eV": -6.8}}, "states_at_the_fermi_level_per_eV_per_atom": 0.39, "mean_states_per_eV_per_atom_in_ranges_from_the_fermi_level": {"−1.5 to 0 eV": 0.35, "−0.3 to 0 eV": 0.39, "0 to 0.3 eV": 0.35, "0 to 1.5 eV": 0.47}, "shares_at_the_fermi_level_percent": {"Sr 4d": 32, "Pd 4d": 10, "Ag 4d": 2, "Zn 3d": 1, "the rest": 55}, "states_at_the_fermi_level_per_eV_per_atom_of_its_element": {"Sr 4d": 0.51, "Pd 4d": 0.16, "Ag 4d": 0.035, "Zn 3d": 0.009}}, "ground_state": {"method": "r²SCAN", "program": "our DFT code", "energy_above_hull_meV_per_atom": 59, "magnetic_order": "none"}, "notes_on_the_results": {"notes": ["Within 1.5 eV of the Fermi level the density of states, per eV and atom and averaged over about 0.1 eV, is highest (0.61) at the upper end of that range. Within 1.5 eV of the Fermi level it is lowest (0.30) at −0.80 eV.", "The rest of the states lies in shells that aren't named, such as most elements' outer s, or in no orbital, as between the atoms. At the Fermi level it is so large that the named shells are a poor description. Most metals' empty p shells aren't projected on, so their neighbours' counts and shares take in part of that weight."]}, "run_times": {"this_property": ["Our DFT code, r²SCAN single point with density of states, 2 runs (4 atoms, 10×10×10 k-mesh, 18×18×18 k-mesh for the density of states): 17 to 38 s each on 16 vCPUs.", "Of these, the runs added for the analysis of the shells (methods run: r²SCAN) used 10 vCPU-minutes.", "Of these, the runs added for the analysis of the Fermi level (methods run: r²SCAN) used 4.5 vCPU-minutes.", "A calculation may also rest on runs that weren't added for it."]}}